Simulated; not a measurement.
{"formula": "Rb2Cd5As4", "space_group": "Cmcm", "property": "band gap under pressure", "method": {"name": "r²SCAN+rVV10, from cells of slightly less and more volume with the shape and atoms relaxed, at 0 K", "program": "dft", "known_error": "In our tests of r²SCAN on nine mostly stiff crystals without moments, the gap's dE/d ln V was on average 1.0 eV from the measured one and its dE/dP 7 meV per GPa, though a soft crystal's error per GPa can be many times that."}, "caution": "The crystal's structure or ground state is in some doubt; see the notes after the results.", "values": {"gap_slope_with_pressure_meV_per_GPa": 65.7, "gap_slope_with_log_volume_eV": -2.83, "least_direct_gap_slope_with_log_volume_eV": -2.83, "hydrostatic_bulk_modulus_GPa": 43.1}, "structure": {"cell": {"a": 12.423, "b": 7.576, "c": 12.486}, "sites": [["Rb", "8e", 0.2093, 0, 0], ["Cd", "4c", 0, 0.0064, 0.25], ["Cd", "8f", 0, 0.3495, 0.6059], ["Cd", "8g", 0.1469, 0.3809, 0.25], ["As", "8f", 0, 0.2736, 0.0992], ["As", "8g", 0.1568, 0.7519, 0.25]], "relaxed_in": "r²SCAN+rVV10", "starting_structure": "a measured one from the Crystallography Open Database"}, "ground_state": {"method": "r²SCAN+rVV10", "program": "dft", "energy_above_hull_meV_per_atom": 0, "band_gap_eV": 0.19, "magnetic_order": "none"}, "notes_on_the_results": {"notes": ["With 1% less and more volume (steps of 0.01 in ln V), and the shape and atoms relaxed, the pressure changes by +0.44 and −0.42 GPa, which is a bulk modulus of 43.1 GPa. Each 1% of volume changes a by 0.29%, b by 0.40% and c by 0.31%.", "The r²SCAN+rVV10 gap changes by +29 meV when squeezed and by −28 meV when stretched, so dE/d ln V is −2.83 eV and dE/dP is 65.7 meV per GPa.", "The gap stays direct, so the least direct gap has nearly the same slope.", "The remaining notes are on the crystal's structure and ground state.", "In r²SCAN+rVV10, a gap as narrow as this crystal's is often half the real one, or less."]}, "run_times": {"this_property": ["r²SCAN+rVV10 relaxation in a fixed cell, 6 runs (22 atoms, 75 k-points): from 10 s (1 step) to 44 s (4 steps) on 16 vCPUs, summing to 2.9 min.", "r²SCAN+rVV10 single point with band energies, 3 runs (22 atoms, 48 k-points, bands at 56 k-points): 24 to 38 s each on 16 vCPUs (Intel Xeon), summing to 92 s.", "Together these used 71 vCPU-minutes."]}}